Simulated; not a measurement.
{"step": "Ir(hfac)(CO)2* → Ir(CO)2* + hfac*", "covered_by": "CH3*, 10 in the cell, or 6.2 a nm²", "abbreviations": {"hfac": "hexafluoroacetylacetonate, C5HO2F6"}, "face": "Ir(111)", "about": "Part of a network of reactions for the thermal atomic layer deposition of Ir on itself. The slab was cut from the crystal at rev-vdW-DF2's lattice (a = 3.859 Å), and is 11.1 Å thick, with its lowest 67% of atoms held. In rev-vdW-DF2's tests of this slab with Cl, CO and an adatom, a finer k-mesh than the energies' moved an energy of adsorption by up to 0.02 eV (1.0%), a wider cell (where the site was the same) by 0.05 eV (2.3%), and more held layers by 0.06 eV (2.9%), where the percentages are of those energies' mean size.", "method": "Plane-wave PAW DFT in our DFT code. rev-vdW-DF2 made the structures and vibrations, from starts that learned potentials proposed, and r²SCAN+rVV10, optB88-vdW and RPBE are single points on those structures. optB88-vdW is close kin to rev-vdW-DF2, so their agreement shows little. RPBE has no dispersion, so it binds large fragments too weakly, to the slab and to each other. A star marks what is adsorbed. Energies are electronic, with no zero-point energy unless they say so. PET-MAD ran with D3 dispersion. The slab is Ir150, with its lowest 100 atoms held, in a cell of 1.61 nm² by 30 Å, with a dipole correction. Its k-mesh is 2×2 shifted for structures and 3×3 shifted for energies, which are extrapolated from a Gaussian smearing of 0.2 eV. Each energy had a search for lower electronic states. rev-vdW-DF2's also tested for a magnet, and the other methods have spin only where it found one. In a bond or a structure the slab's atoms are marked (s) and the layer's (l), and z is from the slab's highest atom under the layer alone. Atoms count as bonded within 1.22 times the sum of their covalent radii plus 0.1 Å, and hollows of different stacking aren't told apart. Wavenumbers are with the slab held still, so by the reduced mass the stretch of a bond to one of its atoms is too low, by up to about half where that atom is much the lighter. The layer is held still too, so the stretch of a heavy atom's bond to one of its light atoms can be several times too low. The layer's copies are spectators, and whatever the equation names is added to them. Every structure has that same count, which stay whole on the slab but are arranged anew, and its energy is taken against the layer alone, as its own search arranged it, which needn't be the lowest way. What is added can squeeze the spectators into the rest of a small cell, which can cost more than on a wide face at this coverage. Only a metal atom that is added, bare or in a complex, may bond to spectators, and not if one of its ligands is their like. Any other bond to one counts as another species, and so as another step. Whether such a layer would form, or last at a process's temperature, isn't tested here. Each reactant and product is at its lowest found, in a cell of its own with the whole layer. But Ir(hfac)(CO)2* was sought by landing the free molecule, so a lower form may lie behind a barrier. A path may pass through such a form, and the values still count from the given one.", "the_layer_alone_in_rev-vdW-DF2": {"copies_by_their_bonds": {"C to 1 Ir": 10}}, "search": "The learned potential PET-MAD began 32 scans, tried tops in 128 further arrangements of the spectators, and refined the lowest. DFT tried 3 of its lowest paths, and a lower one may exist. Moves between sites, of the spectators too, are taken to be faster than the step.", "known_errors": ["Against 15 barriers of small molecules on Ru, Rh, Ir and NiAl, derived from measurements (three are those of functionals that match molecular beams, one of them RPBE), the mean absolute error was 0.41 eV (46% of the mean size) in rev-vdW-DF2, 0.50 (55%) in r²SCAN+rVV10, 0.35 (39%) in optB88-vdW and 0.16 (18%) in RPBE. On average rev-vdW-DF2 put the 7 from the gas 0.56 eV (77%) too low, the 5 splittings on the surface 0.29 eV (31%) too low and the 3 recombinations 0.28 eV (22%) too high. In rev-vdW-DF2, 29 differences between them of over 0.2 eV (0.87 on average) were 58% off, and 86% had the right sign. So rev-vdW-DF2 missed our pass mark (0.2 eV and 25%, with differences under 50% off and 85% right in sign). RPBE met it. Trends between faces are barely tested. No measured case had a halogen, a precursor or a large ligand, or was on Mo or a silicide.", "In all 26 whole reactions that were checked against tabulated enthalpies (of metal halides, carbonyls and RuO₄), all four methods put the way from the gaseous precursor to the film too far uphill, by a mean 1.6 to 1.9 eV a molecule (47% to 57% of the mean size). Their spread doesn't show this error, and how it's shared among the steps is unknown.", "That check is of clean faces. Among spectators only two values were checked, water's binding among O on Ru and CO's barrier to burning among O on Rh (with 0.44 of a layer, against the measured 0.5), and the mean absolute error was 0.18 eV (20% of the mean size) in rev-vdW-DF2, 0.33 (37%) in r²SCAN+rVV10, 0.18 (21%) in optB88-vdW and 0.27 (30%) in RPBE. These are too few for a pass.", "A lower arrangement may exist. A fragment that is no step's reactant has seldom had such a start.", "Of 161 random states and tops on covered faces, a search twice as long from another seed found one lower by over 0.1 eV for 29 (18%), by 1.12 eV at most, and only a higher one for 25. It found one for 1 of the 2 that had none.", "In 14 random cases with no spin in the narrower cells, VASP's r²SCAN+rVV10 gave the saddles' heights over their two ends within 0.008 eV of this program's on average (1.0% of their mean size), and 0.04 eV at worst."], "outcome": "The top is a saddle that was converged on DFT's forces, with a negative curvature along its mode. DFT relaxations from its two sides gave the structures before and after it. Those could stop at 0.05 eV/Å, so either may be a shelf and no true minimum.", "top_above_the_reactants_eV": {"covered": {"rev-vdW-DF2": 2.09, "r²SCAN+rVV10": 1.9, "optB88-vdW": 2.19, "RPBE": 3.28, "range": "1.38 eV, 58% of their mean size (0.29 eV without RPBE)"}, "clean": {"rev-vdW-DF2": 0.85, "r²SCAN+rVV10": 0.81, "optB88-vdW": 0.87, "RPBE": 0.88}}, "top_above_the_free_molecule_eV": {"covered": {"rev-vdW-DF2": 0.31, "r²SCAN+rVV10": -0.54, "optB88-vdW": 0.39, "RPBE": 4.36, "range": "4.90 eV, 350% of their mean size (0.93 eV without RPBE)", "signs": "differ"}, "clean": {"rev-vdW-DF2": -2.0, "r²SCAN+rVV10": -2.8, "optB88-vdW": -1.97, "RPBE": 0.81}}, "rise_of_the_top_from_the_clean_face_eV": {"rev-vdW-DF2": 2.31, "r²SCAN+rVV10": 2.27, "optB88-vdW": 2.36, "RPBE": 3.55, "range": "1.28 eV, 49% of their mean size (0.09 eV without RPBE)", "signs": "agree"}, "entrance": "PET-MAD pressed the molecule through the layer onto the slab and lifted it off in several ways, and DFT relaxed only the highest point of the lowest one or two, with the height of its centre held and springs that keep its bonds from stretching far, which can raise it. A point whose layer then moved by over 0.8 Å is passed over, so the easiest way in may be lower. It lay 4.8 Å from the slab, and at -0.33 eV against the free molecule in rev-vdW-DF2. So no clear barrier over the gas was seen, but the potential may hide one further in.", "rates": {"about": "By transition-state theory, at kT/h over the highest in free energy of the top and the two sides, with no tunnelling, diffusion or count of equivalent paths. Where two fragments meet, a constant is per site, and is to be multiplied by both coverages. The adsorbate's atoms vibrate harmonically on a rigid slab, with imaginary modes and those under 50 cm⁻¹ raised to that, which understates the entropy of what is loosely bound. They leave out the layer's own vibrations and the entropy of its arrangements. The products apart have no energy here, so no rise to them is counted.", "°C": [200, 300, 400], "forward": {"rev-vdW-DF2_zero_point_change_to_the_top_eV": -0.05, "rev-vdW-DF2_prefactor_over_the_top_at_300_°C_per_s": "5.2e+12", "log10_rate_constant_per_s": {"rev-vdW-DF2": [-9.0, -5.2, -2.5], "r²SCAN+rVV10": [-7.0, -3.5, -1.1], "optB88-vdW": [-10.1, -6.1, -3.2], "RPBE": [-21.7, -15.7, -11.4], "range": [14.7, 12.2, 10.3], "range_without_RPBE": [3.1, 2.6, 2.1]}}, "from_the_gas": {"about": "Of an ideal gas that is trapped at every collision, and then either leaves or takes this step, on 15 sites a nm². It assumes a free way to where the path begins, which may be a ready hole in the layer, so the real chance may be orders of magnitude lower.", "collisions_per_site_and_s_at_10_Pa": [3800.0, 3400.0, 3200.0], "log10_chance_per_collision_if_the_way_in_is_free": {"rev-vdW-DF2": [-10.1, -9.5, -9.0], "r²SCAN+rVV10": [-1.1, -2.0, -2.6], "optB88-vdW": [-10.9, -10.1, -9.5], "RPBE": [-53.2, -45.0, -39.2], "range": [52.1, 43.0, 36.6], "range_without_RPBE": [9.8, 8.1, 6.9]}}}, "in_rev-vdW-DF2": {"apart": {"Ir(hfac)(CO)2*": "Ir to 3 Ir; C to 1 Ir (×2)"}, "along_the_path": {"before": {"eV_against_the_top_on_the_structures_mesh": -0.45, "parting_Ir1–O11_Å": 2.22, "bonded": "Ir to 3 Ir; O to 1 Ir; C to 1 Ir (×2)"}, "top": {"eV_against_the_top_on_the_structures_mesh": 0.0, "parting_Ir1–O11_Å": 2.68, "bonded": "Ir to 3 Ir; O to 1 Ir; C to 1 Ir (×2)"}, "after": {"eV_against_the_top_on_the_structures_mesh": -0.21, "parting_Ir1–O11_Å": 3.3, "bonded": "Ir to 3 Ir; O to 1 Ir; C to 1 Ir (×2)"}}, "at_the_top": {"bonds_to_the_slab_Å": {"Ir1–Ir(s)": [2.59, 2.61, 2.96], "O6–Ir(s)": [2.05], "C7–Ir(s)": [2.16], "C8–Ir(s)": [2.14]}, "own_bonds_Å": {"Ir1–C2": 1.84, "C2–O3": 1.16, "Ir1–C4": 1.88, "C4–O5": 1.15, "O6–C7": 1.37, "C7–C8": 1.54, "C8–C10": 1.48, "C10–O11": 1.22, "C10–C12": 1.57, "C12–F13": 1.37, "C12–F14": 1.34, "C12–F15": 1.35, "C7–C16": 1.54, "C16–F17": 1.36, "C16–F18": 1.35, "C16–F19": 1.37}, "bader_charge_e": -0.66, "bader_charges_e": {"Ir1": 0.49, "C2": 0.96, "O3": -1.09, "C4": 1.02, "O5": -1.08, "O6": -0.96, "C7": 0.51, "C8": -0.12, "C10": 0.97, "O11": -1.08, "C12": 1.75, "F13": -0.63, "F14": -0.62, "F15": -0.63, "C16": 1.72, "F17": -0.64, "F18": -0.64, "F19": -0.62}, "work_function_eV": {"the_layer_alone": 4.96, "with_it": 5.35}, "wavenumbers_cm-1": "46i 35 53 53 59 69 79 83 89 94 106 115 120 127 140 151 187 221 228 247 301 331 363 393 401 417 450 470 486 491 506 508 520 534 552 568 608 690 699 743 795 829 921 1001 1021 1034 1065 1094 1109 1140 1178 1198 1313 1628 1969 2021 3010", "to_the_nearest_spectators_Å": ["O6–H(l) 2.12", "H9–H(l) 2.16", "F18–H(l) 2.39"], "structure_Å": "Ir1 0.00 0.00 2.05; C2 0.90 1.12 3.21; O3 1.46 1.74 4.01; C4 -1.33 -0.10 3.37; O5 -2.07 -0.09 4.25; O6 -2.63 -1.86 1.89; C7 -2.81 -3.22 1.93; C8 -1.48 -3.99 1.99; H9 -1.71 -5.04 2.19; C10 -0.49 -3.54 3.00; O11 0.05 -2.45 3.13; C12 -0.05 -4.59 4.08; F13 1.07 -5.23 3.62; F14 0.27 -4.00 5.23; F15 -0.98 -5.53 4.33; C16 -3.68 -3.56 3.15; F17 -3.97 -4.89 3.23; F18 -4.84 -2.88 3.18; F19 -3.01 -3.25 4.30; Ir(s) 0.46 -1.38 -0.12; Ir(s) -0.91 1.05 -0.14; Ir(s) 1.78 0.99 -0.09; Ir(s) -2.28 -1.36 -0.06; Ir(s) -3.63 -3.72 -0.01; Ir(s) -0.88 -3.77 -0.05; H(l) -4.11 -0.40 2.26; H(l) -2.01 -7.18 2.18; H(l) -7.05 -2.68 2.28"}}, "notes": ["On the clean face, the reactants are still whole on both sides of the saddle, so it only changes how they're bound.", "In RPBE the reactant lies above the free molecule at this structure, so barriers and rates from that state mean little there."], "run_times": ["a search for a fragment's layers with the learned potential PET-MAD (250 atoms): 11,348 s on 16 vCPUs (AMD EPYC).", "anneals by molecular dynamics, and relaxations with a learned potential, and not DFT (190 atoms): 142 s on one shared H100.", "relaxations with a learned potential, and not DFT (190 atoms): 3 s on one shared H100.", "rev-vdW-DF2 relaxation of a slab in our DFT code, 4 runs (190 atoms): 348 to 913 s each on 16 vCPUs (AMD EPYC, Intel Xeon).", "a run of our DFT code that needed more memory, 2 runs (190 atoms): 370 to 576 s each on 16 vCPUs (AMD EPYC).", "rev-vdW-DF2 single point on a slab in our DFT code, with a search for lower electronic states, 3 runs (190 to 209 atoms): 769 to 1,709 s each on 32 vCPUs (AMD EPYC, Intel Xeon).", "a search for a fragment's poses with the learned potential PET-MAD (169 atoms): 2,943 s on 16 vCPUs (AMD EPYC).", "a search for a step's saddles with the learned potential PET-MAD, 2 runs (169 to 209 atoms): 3,702 to 5,946 s each on 16 vCPUs (AMD EPYC).", "a search for a fragment's poses among spectators with the learned potential PET-MAD (209 atoms): 3,050 s on 16 vCPUs (AMD EPYC).", "rev-vdW-DF2 search for a saddle and its ends in our DFT code, with the learned potential PET-MAD choosing the steps (209 atoms): 5,330 s on 16 vCPUs (Intel Xeon).", "r²SCAN+rVV10 single point on a slab in our DFT code, with a search for lower electronic states (190 atoms): 597 s on 16 vCPUs (AMD EPYC).", "optB88-vdW single point on a slab in our DFT code, with a search for lower electronic states (190 atoms): 308 s on 16 vCPUs (Intel Xeon).", "RPBE single point on a slab in our DFT code, with a search for lower electronic states (190 atoms): 218 s on 16 vCPUs (AMD EPYC).", "rev-vdW-DF2 single point on a slab in our DFT code, with a search for lower electronic states (190 atoms): 106 s on 16 vCPUs (Intel Xeon).", "r²SCAN+rVV10 single point on a slab in our DFT code, with a search for lower electronic states (209 atoms): 402 s on 32 vCPUs (AMD EPYC).", "optB88-vdW single point on a slab in our DFT code, with a search for lower electronic states (209 atoms): 139 s on 32 vCPUs (AMD EPYC).", "RPBE single point on a slab in our DFT code, with a search for lower electronic states (209 atoms): 116 s on 32 vCPUs (AMD EPYC).", "rev-vdW-DF2 force constants of an adsorbate by finite differences in our DFT code, 4 runs (209 atoms): 1,907 to 2,131 s each on 16 vCPUs (AMD EPYC, Intel Xeon)."]}